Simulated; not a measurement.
{"formula": "Ag2GeO3", "space_group": "P2_12_12_1", "property": "point defect", "of": {"defect": "O vacancy", "site": ["O", "4a", 0.1516, 0.9154, 0.959]}, "method": {"name": "HSE06 supercell at one k-point, with the atoms held where r²SCAN left them after a search in PBEsol, and corrected for its size", "program": "VASP 6.6.1, with our DFT code for the band gap and the permittivities, and pydefect 0.10.1 for the correction", "known_error": "Seven anion vacancies' levels were 0.5 eV from measured ones on average."}, "notes": ["VASP then ran HSE06 on one of the defect's structures and on the perfect cell, with the atoms held. Those are the states that were stable in r²SCAN or might become so, and the hybrid hasn't tested any other charge. The valence-band top is the perfect cell's highest level, moved by r²SCAN's step from its k-point to the true top, and the gap of 1.3 eV is HSE06's by our DFT code.", "The remaining notes are on the crystal's structure and ground state.", "r²SCAN puts Cu's and Ag's filled d levels too high, so such a compound's gap is typically 0.8 to 1.5 eV too narrow, and can close."], "caution": "Some of these results are doubtful; see the notes after them.", "values": {"host_band_gap_eV": 1.31, "stable_charges": [0], "further_charges_may_be_stable": true, "transition_levels": []}, "structure": {"cell": {"a": 4.655, "b": 6.985, "c": 10.569}, "sites": [["Ag", "4a", 0.0174, 0.1039, 0.2729], ["Ag", "4a", 0.0905, 0.1292, 0.6245], ["Ge", "4a", 0.019, 0.6319, 0.5646], ["O", "4a", 0.1516, 0.9154, 0.959], ["O", "4a", 0.1945, 0.6436, 0.7107], ["O", "4a", 0.2279, 0.3282, 0.9404]], "relaxed_in": "r²SCAN", "starting_structure": "a calculated one from the Materials Project"}, "ground_state": {"method": "r²SCAN", "program": "our DFT code", "energy_above_hull_meV_per_atom": 15, "magnetic_order": "none"}, "notes_on_the_results": {"notes": ["Charges from +2 to 0 were calculated, in a supercell of 96 atoms whose images lie 11.6 Å apart. There, at one mean-value k-point, away from Γ, VASP relaxed eight defect structures with PBEsol, and then, with r²SCAN, the best at each charge that the defect held. A relaxation stops, often at its first step in the second functional, once it is predicted to gain under 4 meV more in the first or 8 meV in the second, and that gain is counted. One that runs out of steps may have up to 50 meV left. The size correction (after Kumagai and Oba) uses a static permittivity of 9.2 to 9.7 by axis, from our DFT code's perturbation theory with r²SCAN. That functional gives this crystal a direct gap of only 0.51 eV, so the permittivity is a rough one, from a coarse k-mesh that avoids the points of high symmetry. Of three sites it is on the one that is lowest at a charge of +2, by 0.09 and 1.10 eV in PBEsol. Its other charges were started only there, and on another site its levels may differ.", "The defect is neutral at every Fermi level, with no level found in the gap. No positive state was found to be stable in the gap. No negative state was found to be stable in the gap.", "Counting from the valence-band top, the study from r²SCAN's energies, in the same gap, has no level in the gap.", "At a charge of 0, its nearest Ge (at first 1.73 Å away) moves about 0.3 Å inwards.", "No run was made at a negative charge, since the search stops where PBEsol shows no level of the defect's own for more electrons, so such a state isn't ruled out.", "The study in r²SCAN has these doubts, which the hybrid hasn't tested. At a charge of +2, the Ge that has lost its O may regain a fourth bond by sharing an anion from nearby. Two thirds of such vacancies relaxed to that form in our runs, but no starting structure had it, and this one may have missed it. Of eight that missed it and were repeated in a larger supercell, two reached it there, in zircon-type YVO₄ and ScVO₄, and their energies fell by 1.7 and 1.0 eV. So here the energy at +2 may be too high, and a level too low or missing."]}, "run_times": {"this_property": ["Our DFT code, r²SCAN single point (24 atoms, 36 k-points): 24 s on 4 vCPUs (AMD EPYC).", "Our DFT code, HSE06 single point with band energies (24 atoms, 64 k-points, bands at 1 k-point): 2.7 min on 32 vCPUs (AMD EPYC).", "Our DFT code, r²SCAN single point with band energies (24 atoms, 64 k-points, bands at 4 k-points): 1.7 min on 4 vCPUs (Intel Xeon).", "Our DFT code, r²SCAN DFPT permittivity and Born charges with their ground state (24 atoms, 30 k-points): 5.7 min on 16 vCPUs (AMD EPYC).", "Our DFT code, r²SCAN DFPT Γ-point phonons with their ground state (24 atoms, 30 k-points): 79 min on 16 vCPUs (AMD EPYC).", "pydefect, finite-size charge corrections, 5 runs: 2 to 3 s each on 4 vCPUs, summing to 13 s.", "Its runs, timed or not, include those on the perfect crystal, and the semilocal search for the defect's structures."]}}